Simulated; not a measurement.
{"material": "amorphous SiO₂/largely crystalline HfO₂ with an oxide layer of 50% Ac and 50% Ge", "family": "dipole layers between amorphous silica and largely crystalline hafnia", "design": {"dopant": "Ge", "codopant": "Ac", "share": 50}, "added_cations_1e14_per_cm2": {"Ac": 3.63, "Ge": 3.63}, "method": "Learned potentials made this structure. NEP89 quenched the two films, and PET-MAD relaxed them, and then, with every mass set to 25 u, melted the middle of the stack at 5000 K, held it at 3200 K for 4.5 ps, cooled it to 1400 K in 9 ps and then to 100 K, and relaxed it. r²SCAN at 500 eV (PAW, Γ point, dipole correction) then relaxed it for up to 12 steps, towards 0.12 eV/Å. Atoms tagged 0 stayed where the potentials put them, and those tagged 2 moved as one body. The undoped stacks' and crystalline oxides' values were calculated beforehand in the DFT code, with the same PAW files. A threshold shift is the vacuum step of a blank, which is the same stack with a layer of HfO₂, less this stack's.", "check_against_measurements": "This method missed its check: for six elements, differences between mean shifts were 0.32 V off, where 0.25 was allowed and predicting no change gives 0.44. That supports a large change's direction, and not its size. The other quantities are unchecked. No measured shift was compared for Ac. No measured shift was compared for Ge.", "limits": "There is no silicon channel, gate metal or fixed charge, and the layer was put at the interface by hand. The potentials have no explicit long-range electrostatics. PET-MAD's energies favour large dipoles more than r²SCAN's do, so it probably exaggerates differences between layers. The slab's free faces can set its gap. The melt's height is fixed by an assumed volume for each oxide, which the added thickness mostly repeats.", "note": "This is one small glass. Its step scatters from glass to glass by 0.6 to 1.2 V, depending on the layer, so only the mean of many is a prediction. A state's shares are as the DFT code divides it among the atoms, and another division would give other shares.", "zero_of_the_shifts": "The blank only adds HfO₂ to HfO₂, which should shift nothing, yet its vacuum step lies 0.26 ± 0.05 V from that of the stack with no layer, for an unknown cause. So the zero of these shifts is unsure by about that much, and those from the blank were mostly more negative than the measured ones.", "threshold_shift_of_all_cells_V": {"mean": -0.442, "standard_error": 0.082, "cells": 124, "mean_from_the_stack_with_no_layer": -0.177}, "r2SCAN": {"vacuum_step_hafnia_less_silica_eV": 0.351, "slab_gap_eV": 3.21, "highest_filled_state_shares": {"Si": 0.0, "O": 0.93, "Hf": 0.05, "Ge": 0.0, "Ac": 0.02}, "lowest_empty_state_shares": {"Si": 0.27, "O": 0.68, "Hf": 0.01, "Ge": 0.02, "Ac": 0.02}, "threshold_shift_V": -2.326, "largest_force_left_eV_per_angstrom": 0.108, "dopants": {"Ac": {"effective_coordination_number": 6.04, "oxygen_bond_angstrom": 2.544, "share_of_its_oxygens_on_Si": 0.26, "share_of_its_oxygens_on_Hf": 0.52}, "Ge": {"effective_coordination_number": 4.06, "oxygen_bond_angstrom": 1.776, "share_of_its_oxygens_on_Si": 0.06, "share_of_its_oxygens_on_Hf": 0.56}}, "Si_O_Si_bridges": 46, "oxygens_on_one_Si": 4, "O_O_bonds": 0}, "structure_from_the_learned_potentials": {"cell_angstrom": [10.5, 10.5, 30.0], "elements": "Si Si O O O Si O Si Si O O Si O O Si O O O O O O Si O O Si Si Si Si O O O Si O O O O Si O Si O O O O O Si O O O Si O O Si O Si O O Si O O O Si O Si O O O O O Si O Si O O O O Hf O Hf O Hf O O Hf O Hf Hf O O Hf O O O Hf O Hf O Hf O O O Hf O Hf O Hf Hf O Hf O O O O O O O O O O O O Hf O O O O Hf Hf O O Hf O O O Hf Hf Hf O Hf O O Hf O O O Ge Ac O O O O O O O O Ge Ge Ac O O Ac Ge Ac O O O O", "tags": "0110110001000111101101101011110110011101111111001001001110100000110001002121111122221222211212122111112211122121112121212212121212222122211122111111111111111111111111", "positions_angstrom": [[5.265, 9.789, 6.465], [7.701, 5.64, 9.505], [1.432, 6.054, 13.971], [4.364, 3.748, 6.87], [8.732, 5.01, 10.616], [1.393, 4.609, 13.3], [2.082, 4.79, 7.52], [4.171, 7.804, 8.478], [0.012, 1.104, 7.192], [6.514, 9.308, 10.759], [4.382, 6.175, 8.198], [0.307, 8.926, 6.2], [2.952, 1.602, 7.675], [10.146, 0.914, 13.44], [8.101, 9.13, 11.178], [8.11, 2.572, 13.152], [7.207, 5.247, 12.768], [5.263, 8.869, 7.842], [9.729, 2.514, 11.096], [8.542, 0.138, 11.632], [6.665, 4.502, 8.99], [5.132, 8.619, 11.23], [1.767, 2.922, 9.451], [0.81, 10.486, 6.303], [9.156, 1.518, 12.288], [8.231, 9.89, 6.437], [1.088, 0.114, 13.715], [6.96, 6.72, 12.106], [2.923, 4.118, 12.928], [1.779, 0.355, 12.263], [0.596, 0.721, 8.69], [6.97, 3.615, 12.548], [10.347, 1.792, 16.369], [3.448, 6.298, 5.829], [4.139, 8.991, 5.539], [8.035, 7.938, 12.354], [3.214, 0.447, 11.594], [6.842, 3.004, 11.041], [2.056, 1.378, 9.008], [4.131, 9.657, 11.98], [9.079, 8.471, 10.041], [1.841, 1.104, 14.83], [6.806, 6.573, 10.49], [5.503, 3.435, 13.242], [10.07, 4.082, 10.641], [3.948, 1.788, 12.068], [1.498, 8.148, 5.409], [10.365, 4.466, 8.996], [1.19, 2.423, 15.588], [6.758, 9.815, 5.778], [2.825, 8.132, 7.62], [5.797, 3.472, 9.88], [8.307, 6.558, 8.29], [2.994, 7.885, 6.012], [4.207, 7.998, 10.068], [2.95, 0.491, 10.005], [4.174, 3.365, 12.268], [8.932, 0.849, 6.829], [1.364, 9.093, 14.109], [9.318, 9.075, 5.511], [3.603, 5.219, 7.09], [0.397, 2.699, 7.081], [4.455, 2.186, 7.476], [5.073, 0.924, 6.639], [4.551, 4.028, 10.805], [0.551, 4.567, 11.864], [5.297, 2.321, 8.875], [10.45, 8.149, 7.618], [1.056, 3.74, 8.19], [5.468, 7.447, 12.389], [9.045, 8.014, 8.448], [8.076, 9.159, 7.87], [2.066, 5.726, 24.531], [1.868, 10.384, 17.662], [9.062, 5.726, 24.528], [9.047, 8.558, 19.088], [5.376, 9.059, 17.226], [3.826, 5.969, 20.49], [10.104, 9.407, 16.141], [7.259, 0.756, 20.304], [9.055, 2.916, 24.587], [2.061, 0.475, 24.537], [0.313, 1.767, 24.165], [0.317, 0.514, 22.582], [9.166, 3.329, 19.497], [9.068, 9.604, 23.068], [9.067, 0.477, 24.539], [0.312, 3.24, 22.779], [3.814, 7.015, 24.163], [3.874, 9.783, 19.147], [5.558, 7.166, 20.704], [5.563, 8.165, 24.59], [7.166, 5.846, 20.438], [5.559, 0.475, 24.524], [2.215, 8.645, 18.992], [7.322, 0.508, 22.581], [2.065, 4.353, 23.06], [9.053, 4.672, 21.01], [2.058, 4.666, 20.727], [3.402, 2.345, 19.381], [5.479, 3.198, 19.083], [2.431, 7.854, 16.822], [9.059, 4.351, 23.062], [7.3, 5.762, 22.581], [0.333, 6.124, 20.442], [4.128, 0.804, 20.49], [5.473, 2.878, 17.088], [5.557, 4.355, 23.064], [2.066, 2.917, 24.588], [8.889, 7.066, 20.409], [2.064, 8.168, 24.589], [9.134, 9.795, 20.919], [1.916, 10.123, 20.7], [5.652, 9.876, 20.948], [7.318, 8.486, 22.778], [8.967, 1.893, 20.894], [5.559, 5.723, 24.542], [0.078, 4.787, 18.937], [3.802, 0.506, 22.576], [3.82, 7.266, 18.779], [5.565, 9.597, 23.06], [5.556, 2.916, 24.588], [2.125, 7.242, 20.624], [3.815, 8.482, 22.771], [10.014, 10.387, 18.699], [3.809, 1.766, 24.157], [1.978, 3.753, 18.694], [3.811, 3.23, 22.763], [5.437, 4.631, 20.885], [7.313, 7.015, 24.165], [0.317, 8.486, 22.768], [0.318, 5.763, 22.576], [7.306, 3.236, 22.769], [0.142, 0.693, 20.515], [0.317, 7.019, 24.159], [2.066, 9.603, 23.062], [3.818, 5.759, 22.58], [5.57, 8.594, 19.195], [6.978, 7.653, 15.456], [4.446, 6.217, 15.933], [7.309, 1.769, 24.159], [9.069, 8.165, 24.591], [5.568, 1.045, 18.866], [5.754, 2.061, 20.921], [3.417, 6.253, 17.296], [7.619, 2.537, 16.203], [2.197, 2.784, 16.785], [6.564, 6.788, 18.455], [0.809, 3.544, 14.454], [7.873, 5.028, 16.254], [4.815, 9.593, 14.781], [0.416, 7.7, 18.89], [0.571, 2.33, 19.372], [3.948, 4.78, 18.706], [0.233, 0.147, 17.096], [6.273, 9.264, 15.732], [4.087, 0.767, 16.891], [1.891, 5.385, 17.349], [7.332, 9.548, 19.033], [3.478, 7.746, 14.316], [7.347, 6.551, 16.856], [0.252, 7.11, 16.04], [7.063, 0.299, 15.75], [8.81, 7.384, 17.427], [7.297, 4.303, 19.137], [7.998, 1.955, 18.538]]}, "structure_after_r2SCAN": {"cell_angstrom": [10.5, 10.5, 30.0], "elements": "Si Si O O O Si O Si Si O O Si O O Si O O O O O O Si O O Si Si Si Si O O O Si O O O O Si O Si O O O O O Si O O O Si O O Si O Si O O Si O O O Si O Si O O O O O Si O Si O O O O Hf O Hf O Hf O O Hf O Hf Hf O O Hf O O O Hf O Hf O Hf O O O Hf O Hf O Hf Hf O Hf O O O O O O O O O O O O Hf O O O O Hf Hf O O Hf O O O Hf Hf Hf O Hf O O Hf O O O Ge Ac O O O O O O O O Ge Ge Ac O O Ac Ge Ac O O O O", "tags": "0110110001000111101101101011110110011101111111001001001110100000110001002121111122221222211212122111112211122121112121212212121212222122211122111111111111111111111111", "positions_angstrom": [[5.265, 9.789, 6.465], [7.662, 5.669, 9.501], [1.44, 6.269, 13.763], [4.364, 3.748, 6.87], [8.7, 5.073, 10.595], [1.344, 4.804, 13.167], [2.082, 4.79, 7.52], [4.171, 7.804, 8.478], [0.012, 1.104, 7.192], [6.467, 9.331, 10.669], [4.382, 6.175, 8.198], [0.307, 8.926, 6.2], [2.952, 1.602, 7.675], [10.028, 1.007, 13.279], [8.05, 9.201, 11.122], [8.049, 2.686, 13.089], [7.186, 5.342, 12.719], [5.263, 8.869, 7.842], [9.661, 2.597, 11.023], [8.42, 0.241, 11.512], [6.665, 4.502, 8.99], [5.087, 8.678, 11.193], [1.784, 2.926, 9.428], [0.81, 10.486, 6.303], [9.031, 1.62, 12.196], [8.231, 9.89, 6.437], [0.931, 0.286, 13.71], [6.902, 6.808, 12.068], [2.838, 4.15, 12.87], [1.821, 0.57, 12.364], [0.596, 0.721, 8.69], [6.915, 3.715, 12.508], [9.847, 2.233, 16.117], [3.448, 6.298, 5.829], [4.139, 8.991, 5.539], [7.991, 8.018, 12.308], [3.215, 0.549, 11.632], [6.772, 3.042, 11.033], [2.056, 1.378, 9.008], [4.113, 9.726, 11.934], [9.065, 8.508, 10.024], [1.492, 1.381, 14.834], [6.76, 6.621, 10.449], [5.443, 3.6, 13.214], [10.032, 4.149, 10.608], [4.031, 1.879, 11.978], [1.498, 8.148, 5.409], [10.365, 4.466, 8.996], [0.764, 2.751, 15.435], [6.758, 9.815, 5.778], [2.825, 8.132, 7.62], [5.752, 3.507, 9.868], [8.307, 6.558, 8.29], [2.994, 7.885, 6.012], [4.152, 8.024, 10.051], [2.909, 0.509, 10.036], [4.123, 3.465, 12.225], [8.932, 0.849, 6.829], [1.158, 9.244, 14.015], [9.318, 9.075, 5.511], [3.603, 5.219, 7.09], [0.397, 2.699, 7.081], [4.455, 2.186, 7.476], [5.073, 0.924, 6.639], [4.511, 4.123, 10.749], [0.564, 4.714, 11.709], [5.297, 2.321, 8.875], [10.45, 8.149, 7.618], [1.056, 3.74, 8.19], [5.417, 7.516, 12.335], [9.045, 8.014, 8.448], [8.076, 9.159, 7.87], [1.477, 6.249, 24.318], [1.258, 10.803, 17.51], [8.473, 6.249, 24.315], [8.425, 9.019, 18.793], [4.881, 9.573, 17.028], [3.261, 6.468, 20.307], [9.74, 9.928, 15.7], [6.665, 1.254, 20.13], [8.466, 3.44, 24.374], [1.472, 0.999, 24.324], [-0.276, 2.291, 23.952], [-0.272, 1.037, 22.369], [8.588, 3.797, 19.354], [8.479, 10.128, 22.855], [8.478, 1.0, 24.326], [-0.277, 3.763, 22.566], [3.225, 7.539, 23.951], [3.278, 10.234, 18.94], [5.001, 7.656, 20.506], [4.974, 8.689, 24.378], [6.602, 6.354, 20.211], [4.97, 0.998, 24.311], [1.675, 9.048, 18.671], [6.733, 1.032, 22.368], [1.476, 4.876, 22.847], [8.467, 5.185, 20.804], [1.471, 5.157, 20.529], [2.817, 2.837, 19.223], [4.905, 3.666, 18.943], [2.003, 8.229, 16.638], [8.47, 4.874, 22.849], [6.711, 6.285, 22.368], [-0.254, 6.626, 20.205], [3.498, 1.261, 20.289], [4.893, 3.365, 16.944], [4.968, 4.879, 22.851], [1.477, 3.441, 24.375], [8.326, 7.554, 20.151], [1.475, 8.691, 24.377], [8.58, 10.269, 20.692], [1.366, 10.665, 20.535], [5.044, 10.366, 20.756], [6.729, 9.009, 22.566], [8.421, 2.373, 20.727], [4.97, 6.247, 24.329], [-0.512, 5.259, 18.74], [3.213, 1.03, 22.363], [3.325, 7.715, 18.598], [4.976, 10.12, 22.848], [4.967, 3.439, 24.375], [1.538, 7.724, 20.355], [3.226, 9.006, 22.558], [9.338, 10.87, 18.408], [3.22, 2.29, 23.944], [1.384, 4.207, 18.53], [3.222, 3.753, 22.55], [4.868, 5.128, 20.683], [6.724, 7.538, 23.953], [-0.272, 9.009, 22.556], [-0.271, 6.286, 22.364], [6.717, 3.759, 22.556], [-0.438, 1.126, 20.277], [-0.272, 7.543, 23.946], [1.476, 10.127, 22.849], [3.229, 6.282, 22.367], [5.003, 9.107, 19.005], [6.213, 8.196, 15.157], [4.147, 6.514, 15.988], [6.72, 2.293, 23.947], [8.48, 8.689, 24.378], [4.97, 1.51, 18.72], [5.152, 2.554, 20.755], [2.935, 6.592, 17.192], [7.041, 3.149, 16.092], [1.694, 3.204, 16.652], [6.13, 7.366, 18.26], [0.549, 3.808, 14.22], [7.346, 5.655, 15.97], [4.264, 10.244, 14.626], [-0.178, 8.196, 18.595], [-0.029, 2.786, 19.144], [3.374, 5.245, 18.55], [-0.344, 0.585, 16.858], [5.75, 9.891, 15.533], [3.519, 1.258, 16.74], [1.353, 5.812, 17.157], [6.751, 10.064, 18.884], [3.353, 8.016, 14.3], [6.751, 7.151, 16.567], [-0.185, 7.599, 15.734], [6.656, 0.839, 15.568], [8.216, 8.099, 16.987], [6.723, 4.811, 18.914], [7.362, 2.461, 18.414]]}, "run_times": ["melt and quench of 2 cells with the learned potential PET-MAD, 64 runs (166 atoms): 2,563 to 6,130 s each on 4 vCPUs (AMD EPYC, Intel Xeon).", "r²SCAN relaxation, 128 runs (166 atoms): 280 to 3,673 s each on 16 vCPUs (AMD EPYC, Intel Xeon).", "HSE06 single point, 4 runs (166 atoms): 729 to 1,142 s each on 16 vCPUs (AMD EPYC)."]}